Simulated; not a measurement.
{"formula": "BaSi6", "space_group": "Im-3m", "property": "relaxed structure and formation energy", "method": {"name": "r²SCAN", "program": "dft", "known_error": "On alloys and other crystals with few anions or none in our tests, it missed measured formation enthalpies by 0.05 eV per atom and volumes by 1.5% on average. Its competing phases and elements may have used any of our builds. Put on one zero, their energies agreed within 0.13 meV per atom in nine of ten, but about one magnetic run in fifty ended in another state."}, "notes": ["A learned potential took the relaxation's first steps, and DFT finished it. No distortion of lower symmetry was looked for, except any that an order of spins or orbitals brings, so the crystal may be unstable against one.", "The hull is built from a list of measured and predicted phases of these elements, in the same method. Most of those were relaxed by a learned potential and then loosely by DFT, which in a few left the potential's cell as it was.", "The states at the Fermi level are averaged over about 0.1 eV.", "The formation energy is relative to bcc Ba and diamond Si."], "values": {"formation_energy_eV_per_atom": -0.119, "energy_above_hull_meV_per_atom": 76, "cohesive_energy_eV_per_atom": 4.41, "band_gap_eV": 0.0, "states_at_fermi_level_per_eV_per_atom": 0.28, "unenhanced_sommerfeld_coefficient_mJ_per_K2_per_mol_of_atoms": 0.65, "density_g_per_cm3": 3.31, "volume_Å3_per_atom": 21.91, "magnetic_order": "none", "dimensions_of_bonding": 3, "is_polar": false, "nearest_neighbours_Å": {"Si–Si": 2.38, "Ba–Si": 3.77}, "neighbours": {"Ba": "24 Si at 3.77 Å", "Si": "4 Si at 2.38 Å and 4 Ba at 3.77 Å [2 more Si at 3.37 Å]"}, "lowest_mixture_of_other_formulas": [{"formula": "Si", "share_of_atoms": 0.571}, {"formula": "BaSi2", "space_group": "Pnma", "share_of_atoms": 0.429, "formation_energy_eV_per_atom": -0.456, "structure_is_from": "the Materials Project"}], "energy_above_that_mixture_meV_per_atom": 76}, "measured": ["Measured on BaSi6 (Cmcm): volume 19.84 Å³/atom (293 K, diffraction)."], "structure": {"cell": {"a": 6.744}, "sites": [["Ba", "2a", 0, 0, 0], ["Si", "12d", 0.25, 0, 0.5]], "relaxed_in": "r²SCAN", "before_relaxation": {"source": "a calculated one from the Alexandria database", "space_group": "Im-3m", "cell": {"a": 6.771}, "sites": [["Ba", "2a", 0, 0, 0], ["Si", "12d", 0.25, 0, 0.5]]}}, "notes_on_the_results": {"notes": ["Another structure of this formula, a measured one (COD 8103027) in space group Cmcm, lies 28 meV per atom above the crystal.", "No moments survive from a start with parallel spins.", "Its electrons could fill whole bands, but these overlap the next by at least 1.76 eV."]}, "run_times": {"relaxation_and_ground_state": ["The learned potential PET-MAD, first guess at the structure, which DFT may not use (7 atoms): 10 s on 4 vCPUs (AMD EPYC).", "r²SCAN single point, 3 runs (7 atoms): from 4 s (6×6×6 k-mesh, light settings) to 7 s (4×4×4 k-mesh, spin-polarised) on 4 vCPUs (Intel Xeon), summing to 16 s.", "r²SCAN relaxation, 2 runs (7 atoms): 6 s (7×7×7 k-mesh, 5 steps) and 7 s (9×9×9 k-mesh, 4 steps) on 4 vCPUs (Intel Xeon).", "r²SCAN single point with band energies (7 atoms, 7×7×7 k-mesh, bands at 68 k-points): 6 s on 4 vCPUs (Intel Xeon).", "Together these used 3.0 vCPU-minutes."]}}